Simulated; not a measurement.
{"formula": "K2ZnPH", "space_group": "P2_1/m", "property": "band gap", "method": {"name": "HSE06, without phonons or spin–orbit coupling, but for the values that name the coupling", "program": "dft", "known_error": "In our tests on 150 semiconductors to which it gave 1 to 4 eV, HSE06 missed the measured gap by 0.3 eV on average, and was up to about 1 eV too narrow in ionic ones."}, "notes": ["HSE06's band edges were sought on its k-mesh, at points where the ground state's bands lie at or near their edges, and where its own levels pointed to a narrower gap. So a place that symmetry doesn't fix is usually taken from those bands, and is only rough.", "Coordinates of k are in the reciprocal axes of the conventional cell."], "structure": {"cell": {"a": 6.825, "b": 4.04, "c": 9.349, "beta": 109.65}, "sites": [["K", "2e", 0.1848, 0.25, 0.4056], ["K", "2e", 0.2253, 0.25, 0.9531], ["Zn", "2e", 0.5353, 0.25, 0.7519], ["P", "2e", 0.6401, 0.25, 0.2865], ["H", "2e", 0.7996, 0.25, 0.8248]], "relaxed_in": "r²SCAN", "starting_structure": "a calculated one from the Alexandria database"}, "values": {"band_gap_eV": 2.67, "gap_type": "indirect", "valence_top_at": "near k = (0.5, 0.41, −0.03)", "conduction_bottom_at": "near k = (0.3, 0, −0.25)", "least_direct_gap_eV": 2.8, "least_direct_gap_at": "near k = (0.3, 0, −0.25)", "band_gap_with_spin_orbit_eV": 2.67}, "ground_state": {"method": "r²SCAN", "program": "dft", "energy_above_hull_meV_per_atom": 28, "band_gap_eV": 2.28, "magnetic_order": "none"}, "notes_on_the_results": {"notes": ["Spin–orbit coupling doesn't change the gap in r²SCAN on this structure, and so is taken not to change HSE06's."]}, "run_times": {"this_property": ["HSE06 single point with band energies, 2 runs (10 atoms, 50 k-points): 14 s (bands at 1 k-point) and 16 s (bands at 10 k-points) on 16 vCPUs (Intel Xeon).", "r²SCAN+SOC single point with band energies (10 atoms, 36 k-points, with a search for the band edges over many further k-points): 14 s on 16 vCPUs (Intel Xeon).", "Together these used 12 vCPU-minutes.", "Of these, the runs added for a study of the band edges with spin–orbit coupling (methods run: r²SCAN+SOC) used 3.7 vCPU-minutes.", "A calculation may also rest on runs that weren't added for it."]}}